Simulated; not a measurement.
{"formula": "H5IO6", "space_group": "P2_1/c", "property": "relaxed structure and formation energy", "method": {"name": "r²SCAN+rVV10", "program": "dft", "known_error": "On molecular and organic crystals with hydrogen in our tests, none with a Hubbard U, it put 14 formation energies 0.1 eV per atom below their measured enthalpies, and made volumes 5% too small, on average. Its competing phases and elements may have used any of our builds. Put on one zero, their energies agreed within 0.13 meV per atom in nine of ten, but about one magnetic run in fifty ended in another state."}, "notes": ["A learned potential took the relaxation's first steps, and DFT finished it. No distortion of lower symmetry was looked for, except any that an order of spins or orbitals brings, so the crystal may be unstable against one.", "The values with spin–orbit coupling rest on a further run, with no atom moved. All the others leave it out.", "The hull is built from a list of measured and predicted phases of these elements, in the same method. Most of those were relaxed by a learned potential and then loosely by DFT, which in a few left the potential's cell as it was.", "The formation energy leaves out zero-point energy, which matters with so much hydrogen.", "The cohesive energy is relative to free atoms, and not to free molecules.", "A label such as H1 counts that element's sites, in the structure's order.", "Another structure of this formula may hold other molecules, as an isomer does, and then isn't a form of the same compound.", "In a crystal of molecules, the gap in r²SCAN+rVV10 was typically 35 to 45% narrower than by G₀W₀ in our tests."], "structure": {"cell": {"a": 4.888, "b": 18.227, "c": 5.556, "beta": 120.21}, "sites": [["H", "4e", 0.0106, 0.2401, 0.2315], ["H", "4e", 0.1459, 0.0583, 0.1446], ["H", "4e", 0.3428, 0.4998, 0.157], ["H", "4e", 0.3987, 0.1338, 0.8755], ["H", "4e", 0.4546, 0.6907, 0.0174], ["I", "4e", 0.139, 0.6211, 0.1661], ["O", "4e", 0.0824, 0.5655, 0.4257], ["O", "4e", 0.1356, 0.1977, 0.345], ["O", "4e", 0.1945, 0.0804, 0.6337], ["O", "4e", 0.2248, 0.6808, 0.9283], ["O", "4e", 0.4372, 0.5504, 0.1877], ["O", "4e", 0.4776, 0.6698, 0.4663]], "relaxed_in": "r²SCAN+rVV10", "before_relaxation": {"source": "a measured one from the Crystallography Open Database", "space_group": "P2_1/c", "cell": {"a": 4.95, "b": 18.35, "c": 5.771, "beta": 121.59}, "sites": [["H", "4e", 0.0025, 0.2366, 0.2195], ["H", "4e", 0.1479, 0.0591, 0.1472], ["H", "4e", 0.3375, 0.5025, 0.1572], ["H", "4e", 0.3975, 0.136, 0.8745], ["H", "4e", 0.4463, 0.6878, 0.0301], ["I", "4e", 0.1377, 0.6212, 0.17], ["O", "4e", 0.0706, 0.565, 0.4133], ["O", "4e", 0.1335, 0.1967, 0.3386], ["O", "4e", 0.1957, 0.0814, 0.6208], ["O", "4e", 0.228, 0.6812, 0.9536], ["O", "4e", 0.4241, 0.5505, 0.1929], ["O", "4e", 0.4748, 0.6678, 0.47]]}}, "values": {"formation_energy_eV_per_atom": -0.726, "energy_above_hull_meV_per_atom": 35, "cohesive_energy_eV_per_atom": 3.25, "band_gap_eV": 3.37, "gap_is_direct": false, "least_direct_gap_eV": 3.43, "density_g_per_cm3": 3.54, "volume_Å3_per_atom": 8.91, "magnetic_order": "none", "formation_energy_with_spin_orbit_eV_per_atom": -0.719, "band_gap_with_spin_orbit_eV": 3.38, "least_direct_gap_with_spin_orbit_eV": 3.43, "dimensions_of_bonding": 0, "is_polar": false, "nearest_neighbours_Å": {"H–O": 0.99, "I–O": 1.8}, "neighbours": {"H1, H2 and H5": "1 O at 0.99 Å, facing 1 O at 1.75 to 1.78 Å (O–H···O 171 to 173°)", "H3 and H4": "1 O at 1.01 to 1.02 Å, facing 1 O at 1.55 to 1.61 Å (O–H···O 175 to 177°)", "I": "6 O at 1.80 to 1.92 Å [IO₆ octahedron, angles 87 to 95°]", "O1, O2, O4, O5 and O6": "1 H at 0.99 to 1.02 Å and 1 I at 1.88 to 1.92 Å", "O3": "1 H at 1.55 Å (bonded to another atom) and 1 I at 1.80 Å"}, "lowest_mixture_of_other_formulas": [{"formula": "H2O", "space_group": "R-3", "share_of_atoms": 0.5, "formation_energy_eV_per_atom": -1.067, "structure_is_from": "the Materials Project"}, {"formula": "HIO3", "space_group": "P2_12_12_1", "share_of_atoms": 0.417, "formation_energy_eV_per_atom": -0.532, "structure_is_from": "the Materials Project"}, {"formula": "O2", "space_group": "C2/m", "share_of_atoms": 0.083, "formation_energy_eV_per_atom": -0.068, "structure_is_from": "the Materials Project"}], "energy_above_that_mixture_meV_per_atom": 35}, "measured": ["Measured at an unlisted temperature: a = 4.950 Å, b = 18.350 Å, c = 5.771 Å and β = 121.59° (Feikema, Acta Crystallographica 20, 765, 1966; COD 2310843). The relaxed volume is 4.2% smaller. In the measured cell, the relaxed fractional coordinates put every atom within 0.14 Å of its measured place.", "Measured: formation enthalpy -762 kJ/mol (monoclinic).", "Measured: formation enthalpy -185.78 kcal/mol, or -0.67135 eV/atom (from solid iodine and gaseous elements).", "Measured: volume 9.30 Å³/atom (diffraction)."], "notes_on_the_results": {"notes": ["The strongest bonds, judged by their lengths, form separate H₅IO₆ groups, and the shortest contact between those is H–O at 1.55 Å. Between atoms other than H it is O–O at 2.57 Å.", "The formation energy is relative to H₂ molecules, solid I₂ and O₂ molecules.", "Another structure of this formula, one from the Materials Project in space group P2_1/c too, lies 4 meV per atom above the crystal, which counts as a tie, and has nearly the same volume.", "The relaxed crystal is itself among the listed phases, one from the Materials Project, and the Materials Project or the COD lists a sample in its space group.", "No moments survive from a start with parallel spins.", "The band gap is indirect, from a point near k = (0.24, 0.03, 0.35) to Γ. The least direct gap lies at Γ. Here k is in the reciprocal axes of the conventional cell."]}, "run_times": {"relaxation_and_ground_state": ["The learned potential PET-MAD, first guess at the structure, which DFT may not use (48 atoms): 14 s on 4 vCPUs (Intel Xeon).", "r²SCAN+rVV10 single point (48 atoms, 24 k-points, spin-polarised): 23 s on 16 vCPUs (Intel Xeon).", "r²SCAN+rVV10 single point (48 atoms, 16 k-points): 22 s on 4 vCPUs (Intel Xeon Platinum 8488C).", "r²SCAN+rVV10 relaxation, 2 runs (48 atoms, 24 k-points): 3 s (2 steps) and 6 s (12 steps) on one H100 GPU.", "r²SCAN+rVV10 relaxation (48 atoms, 84 k-points, 2 steps): 24 s on 16 vCPUs (AMD EPYC).", "r²SCAN+rVV10 single point with band energies, 2 runs (48 atoms, 24 k-points): 3 s (bands at 32 k-points) and 3 s (bands at 73 k-points) on one H100 GPU.", "r²SCAN+rVV10 single point with band energies (48 atoms, 24 k-points, bands at 17 k-points): 11 s on 16 vCPUs (Intel Xeon).", "r²SCAN+rVV10+SOC single point with band energies (48 atoms, 16 k-points, bands at 14 k-points): 3 s on one H100 GPU.", "Together these used 18 vCPU-minutes and 19 s of an H100."]}}